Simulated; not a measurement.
{"material": "amorphous Al₀.₉Y₀.₁O₁.₅ on GaN", "family": "amorphous insulators on GaN and silicon carbide", "design": {"channel": "GaN", "host": "Al", "guest": "Y", "share": 0.1, "nitrogen": 0}, "what": "one cell of amorphous Al₀.₉Y₀.₁O₁.₅", "formula": "Al43Y5O72", "method": "Quenched from the melt with the learned potential PET-MAD, which also gave the vibrations, and relaxed with its cell in r²SCAN (our DFT code). The gap with vibrations is from one snapshot, so its difference from the gap at rest is noisy. A gap is at Γ. It passes over one filled level for every 20 anions, and up to as many empty ones that are spread over fewer than ten atoms. Our DFT code is version 0.2.0, and VASP is version 6.6.1, in our patched build r10. PET-MAD gives forces in two ways, as the gradient of its energy and by a quicker direct prediction, which needn't agree with it. This cell was quenched with the gradient, and the glasses in the method's own check against measurements with the direct forces. The optical permittivity is from r²SCAN in VASP.", "check_against_measurements": {"summary": "Barriers for holes were compared with 18 photoemission values from three groups, mostly of simple oxides on GaN. A change of insulator within one group's values was 0.63 eV off, against 1.03 eV for predicting no change, but among the metal oxides alone it was hardly better than predicting no change. Barriers for electrons failed the same check (1.6 eV off, no better than no change), and oxynitrides, the interface's own dipole and the other properties are unchecked.", "properties": {"barrier for holes": {"bar": "missed, with an error in a change of 0.63 eV, where 0.5 was allowed and predicting no change gives 1.03", "least_change_taken_as_resolved": "0.65 eV"}}, "failed": {"barrier for electrons": "an error in a change of 1.63 eV, against a bar of 0.50 and 1.60 for predicting no change"}}, "known_limit": "Against 12 measured cases on GaN and SiC, ten of this method's conduction edges were within about 0.8 eV, as often high as low. MgO's was about 3 eV too low, and that of an oxide of Al and Ti 1.5 eV too high. So a change in the barrier for electrons between insulators was no better than predicting none.", "caveats": ["By our own rule, a cell is partly crystallised if its cations' strongest Bragg peak is over half a perfect crystal's. Glassy ones have 0.15 to 0.4 of it, and some lie between.", "The hybrid's gaps of these glasses can miss those of real films by about 2 eV either way. Silica's is 9.9 eV against a measured 8.9 (Afanas'ev and Stesmans, 2000), and MgO's barriers on GaN are 2.3 eV for holes and 0.1 for electrons, against a measured 1.2 and 2.8 (Supardan and colleagues, 2019)."], "quench_ps": 13.8, "partly_crystallised": false, "density_g_cm3": 3.188, "optical_permittivity_zz": 2.768, "gap_ev": {"r2scan": 4.388, "hse06": 5.462, "dielectric_dependent_pbe0": 7.309, "dielectric_dependent_pbe0_with_vibrations": 7.021}, "cations": {"Al": {"anions_around": 4.395, "median_bond_angstrom": 1.789}, "Y": {"anions_around": 6.4, "median_bond_angstrom": 2.32}}, "largest_force_left_ev_angstrom": 0.017, "structure_from_learned_potential": {"lattice_angstrom": [[11.296, 0.0, 0.0], [0.0, 11.296, 0.0], [0.0, 0.0, 11.296]], "sites_fractional": [["O", 0.0265, 0.906, 0.6664], ["O", 0.2467, 0.3386, 0.2322], ["O", 0.931, 0.5303, 0.1046], ["O", 0.3837, 0.0137, 0.0061], ["O", 0.8586, 0.4613, 0.4207], ["O", 0.8592, 0.7575, 0.7351], ["O", 0.9089, 0.0803, 0.3822], ["Al", 0.3463, 0.9679, 0.1517], ["Y", 0.8924, 0.0427, 0.5812], ["O", 0.8829, 0.231, 0.6502], ["O", 0.3234, 0.9445, 0.3126], ["O", 0.4996, 0.8049, 0.9031], ["O", 0.493, 0.4679, 0.6286], ["O", 0.9988, 0.8708, 0.2815], ["Al", 0.2636, 0.6463, 0.3807], ["O", 0.4206, 0.2418, 0.7906], ["Al", 0.4114, 0.0441, 0.3977], ["Al", 0.247, 0.7397, 0.7565], ["Y", 0.0525, 0.5006, 0.8034], ["Y", 0.1332, 0.4999, 0.1322], ["O", 0.2616, 0.1546, 0.6626], ["Al", 0.6004, 0.53, 0.9193], ["Al", 0.7766, 0.3417, 0.6738], ["Al", 0.7449, 0.784, 0.2221], ["Al", 0.8873, 0.1, 0.9784], ["Y", 0.573, 0.2064, 0.2026], ["Al", 0.6282, 0.2002, 0.4842], ["O", 0.2585, 0.2226, 0.9251], ["O", 0.7095, 0.2481, 0.3529], ["Al", 0.4168, 0.1099, 0.6674], ["Al", 0.4067, 0.8349, 0.5412], ["Al", 0.1164, 0.8349, 0.5474], ["O", 0.2512, 0.8358, 0.8859], ["O", 0.3047, 0.5638, 0.2527], ["Al", 0.8698, 0.3926, 0.0508], ["Y", 0.6384, 0.5173, 0.1876], ["Al", 0.9481, 0.6675, 0.0275], ["O", 0.8487, 0.7644, 0.0999], ["O", 0.7037, 0.0751, 0.5317], ["O", 0.1645, 0.7662, 0.3656], ["Al", 0.2154, 0.0901, 0.5286], ["O", 0.0623, 0.5652, 0.3275], ["Al", 0.1582, 0.9194, 0.2996], ["O", 0.7835, 0.3741, 0.1847], ["O", 0.7943, 0.8817, 0.5265], ["Al", 0.5637, 0.4424, 0.4908], ["O", 0.7474, 0.9218, 0.3008], ["O", 0.7713, 0.6318, 0.5788], ["O", 0.4316, 0.0278, 0.7972], ["Al", 0.5191, 0.7168, 0.771], ["Al", 0.2611, 0.2685, 0.7697], ["O", 0.8666, 0.0192, 0.1165], ["Al", 0.0331, 0.1679, 0.372], ["Al", 0.1428, 0.8255, 0.0138], ["O", 0.6664, 0.8677, 0.0821], ["O", 0.6766, 0.3487, 0.5518], ["O", 0.5017, 0.3862, 0.2082], ["O", 0.8156, 0.2417, 0.9852], ["Al", 0.4825, 0.7947, 0.3031], ["O", 0.9896, 0.3131, 0.3399], ["O", 0.5628, 0.6205, 0.0379], ["Al", 0.3678, 0.4251, 0.2817], ["Al", 0.016, 0.4537, 0.4259], ["O", 0.4376, 0.8338, 0.1547], ["O", 0.3841, 0.1249, 0.1941], ["O", 0.5519, 0.2056, 0.9954], ["O", 0.371, 0.6447, 0.7793], ["Al", 0.4139, 0.1503, 0.9257], ["Al", 0.0044, 0.7187, 0.3463], ["O", 0.2593, 0.806, 0.6149], ["O", 0.2463, 0.5651, 0.51], ["O", 0.9068, 0.6048, 0.8878], ["O", 0.1401, 0.9665, 0.4651], ["O", 0.2141, 0.4995, 0.9263], ["Al", 0.6809, 0.9471, 0.4434], ["O", 0.0336, 0.1096, 0.9475], ["O", 0.6471, 0.6244, 0.8032], ["Al", 0.8014, 0.6105, 0.7575], ["O", 0.8525, 0.4631, 0.7291], ["Al", 0.7715, 0.5873, 0.432], ["O", 0.1019, 0.6882, 0.7597], ["O", 0.6072, 0.7131, 0.2467], ["Al", 0.8061, 0.8993, 0.0203], ["O", 0.3788, 0.9999, 0.5495], ["O", 0.5325, 0.9022, 0.412], ["O", 0.6348, 0.5295, 0.3878], ["Al", 0.5224, 0.3355, 0.7185], ["O", 0.3955, 0.7305, 0.4156], ["Al", 0.8891, 0.9803, 0.2652], ["O", 0.8114, 0.9917, 0.8973], ["O", 0.5097, 0.7979, 0.6464], ["Al", 0.1011, 0.2404, 0.9349], ["O", 0.5118, 0.2154, 0.5992], ["Al", 0.2604, 0.1883, 0.2647], ["O", 0.1034, 0.6828, 0.0693], ["O", 0.0261, 0.3595, 0.004], ["O", 0.1975, 0.9095, 0.1333], ["O", 0.073, 0.1718, 0.528], ["O", 0.2854, 0.4167, 0.7109], ["O", 0.0524, 0.4196, 0.5724], ["O", 0.0972, 0.2933, 0.7763], ["Al", 0.3895, 0.914, 0.89], ["Al", 0.3424, 0.4674, 0.569], ["Al", 0.6738, 0.2825, 0.9349], ["Al", 0.8597, 0.759, 0.5803], ["O", 0.2973, 0.1618, 0.4157], ["Al", 0.0295, 0.2815, 0.633], ["O", 0.4838, 0.4464, 0.863], ["O", 0.996, 0.7365, 0.5072], ["Al", 0.8296, 0.3383, 0.327], ["O", 0.0026, 0.8345, 0.9401], ["O", 0.8348, 0.6903, 0.3294], ["O", 0.7028, 0.4339, 0.9857], ["Al", 0.3403, 0.5019, 0.8391], ["Al", 0.9958, 0.8088, 0.7879], ["O", 0.1278, 0.1031, 0.268], ["O", 0.5341, 0.1316, 0.3747], ["Al", 0.5462, 0.7765, 0.0549], ["O", 0.4171, 0.4106, 0.433], ["O", 0.6651, 0.3044, 0.7807]]}, "structure_after_r2scan": {"lattice_angstrom": [[11.16, 0.078, 0.011], [0.078, 11.552, -0.153], [0.011, -0.153, 11.142]], "sites_fractional": [["O", 0.025, 0.9087, 0.6682], ["O", 0.2453, 0.337, 0.2372], ["O", 0.9396, 0.5221, 0.0905], ["O", 0.3826, 0.0147, 0.0065], ["O", 0.8569, 0.4672, 0.4285], ["O", 0.8553, 0.7627, 0.7371], ["O", 0.9054, 0.0792, 0.3827], ["Al", 0.3461, 0.9673, 0.1519], ["Y", 0.8928, 0.046, 0.5879], ["O", 0.8836, 0.2352, 0.6535], ["O", 0.3236, 0.9438, 0.3137], ["O", 0.4984, 0.8072, 0.9005], ["O", 0.4948, 0.4665, 0.6302], ["O", 0.9998, 0.8678, 0.285], ["Al", 0.2679, 0.6461, 0.3833], ["O", 0.4207, 0.2421, 0.7928], ["Al", 0.4105, 0.0455, 0.3965], ["Al", 0.2489, 0.7432, 0.7519], ["Y", 0.0542, 0.5092, 0.7796], ["Y", 0.1386, 0.4951, 0.1264], ["O", 0.2585, 0.1582, 0.6651], ["Al", 0.599, 0.5287, 0.9169], ["Al", 0.7764, 0.3452, 0.6746], ["Al", 0.7491, 0.782, 0.2176], ["Al", 0.8826, 0.0957, 0.9755], ["Y", 0.567, 0.2055, 0.2019], ["Al", 0.6278, 0.1996, 0.4836], ["O", 0.2571, 0.219, 0.9281], ["O", 0.7023, 0.2525, 0.3494], ["Al", 0.4164, 0.1145, 0.6683], ["Al", 0.4109, 0.8397, 0.5383], ["Al", 0.1158, 0.8379, 0.5462], ["O", 0.251, 0.8386, 0.8838], ["O", 0.3066, 0.5597, 0.2537], ["Al", 0.88, 0.3806, 0.0634], ["Y", 0.6326, 0.5173, 0.1844], ["Al", 0.9519, 0.6576, 0.0244], ["O", 0.8616, 0.7582, 0.1028], ["O", 0.706, 0.0805, 0.5347], ["O", 0.1656, 0.7631, 0.368], ["Al", 0.2142, 0.0896, 0.5296], ["O", 0.061, 0.5632, 0.3296], ["Al", 0.1594, 0.9123, 0.3019], ["O", 0.7868, 0.3867, 0.1926], ["O", 0.793, 0.8891, 0.5279], ["Al", 0.5663, 0.4401, 0.4902], ["O", 0.7482, 0.9198, 0.2974], ["O", 0.7674, 0.6416, 0.5785], ["O", 0.4308, 0.0314, 0.7966], ["Al", 0.5176, 0.7144, 0.7702], ["Al", 0.2597, 0.2722, 0.7746], ["O", 0.8765, 0.0134, 0.1135], ["Al", 0.0262, 0.1687, 0.3717], ["Al", 0.1413, 0.8223, 0.0132], ["O", 0.6797, 0.8545, 0.0728], ["O", 0.678, 0.3466, 0.5503], ["O", 0.5002, 0.3838, 0.2051], ["O", 0.8132, 0.2397, 0.9934], ["Al", 0.4874, 0.7957, 0.3026], ["O", 0.9826, 0.3123, 0.3481], ["O", 0.5575, 0.6226, 0.0344], ["Al", 0.3667, 0.4227, 0.2823], ["Al", 0.0154, 0.454, 0.427], ["O", 0.4459, 0.8397, 0.1542], ["O", 0.382, 0.1223, 0.1987], ["O", 0.5512, 0.2042, 0.9957], ["O", 0.3684, 0.6432, 0.7797], ["Al", 0.4124, 0.1481, 0.926], ["Al", 0.0038, 0.7165, 0.3472], ["O", 0.2609, 0.8103, 0.6124], ["O", 0.2516, 0.5685, 0.5139], ["O", 0.9108, 0.6097, 0.8784], ["O", 0.1396, 0.9664, 0.4657], ["O", 0.2068, 0.4953, 0.9227], ["Al", 0.6811, 0.9549, 0.4412], ["O", 0.0244, 0.1091, 0.9229], ["O", 0.6448, 0.6219, 0.8021], ["Al", 0.8, 0.6161, 0.7514], ["O", 0.8501, 0.4694, 0.7205], ["Al", 0.7686, 0.5921, 0.4306], ["O", 0.1025, 0.6949, 0.7557], ["O", 0.6117, 0.7119, 0.2463], ["Al", 0.8252, 0.89, 0.0129], ["O", 0.3781, 0.003, 0.5501], ["O", 0.5347, 0.8979, 0.4184], ["O", 0.6327, 0.5285, 0.3882], ["Al", 0.5193, 0.3367, 0.7208], ["O", 0.3977, 0.7324, 0.4123], ["Al", 0.8913, 0.9774, 0.2647], ["O", 0.8062, 0.9881, 0.8959], ["O", 0.5061, 0.7961, 0.6488], ["Al", 0.0985, 0.2334, 0.9387], ["O", 0.5089, 0.2177, 0.5972], ["Al", 0.2556, 0.1897, 0.2668], ["O", 0.1069, 0.6812, 0.0621], ["O", 0.0344, 0.3332, 0.0408], ["O", 0.1975, 0.9055, 0.1344], ["O", 0.0715, 0.1714, 0.5284], ["O", 0.2851, 0.415, 0.7095], ["O", 0.0564, 0.4176, 0.575], ["O", 0.0948, 0.3005, 0.7827], ["Al", 0.3899, 0.9176, 0.8858], ["Al", 0.3435, 0.466, 0.5692], ["Al", 0.6718, 0.2843, 0.9381], ["Al", 0.8543, 0.7671, 0.5805], ["O", 0.297, 0.1612, 0.4178], ["Al", 0.0311, 0.2819, 0.635], ["O", 0.48, 0.4465, 0.8627], ["O", 0.9943, 0.74, 0.5097], ["Al", 0.8226, 0.3443, 0.3358], ["O", 0.9979, 0.8423, 0.9422], ["O", 0.8357, 0.6901, 0.3302], ["O", 0.6951, 0.4322, 0.9895], ["Al", 0.3369, 0.5049, 0.8386], ["Al", 0.9938, 0.8138, 0.7873], ["O", 0.1242, 0.107, 0.2663], ["O", 0.5428, 0.1166, 0.3724], ["Al", 0.5507, 0.7769, 0.0491], ["O", 0.4179, 0.4063, 0.4331], ["O", 0.6651, 0.3074, 0.782]]}, "run_times": ["r²SCAN and HSE06 on the channel's crystal in our DFT code (4 atoms): 11 s on 16 vCPUs (Intel Xeon).", "melt and quench of the insulator on the channel with PET-MAD, 10 runs (302 atoms): 955 to 2,778 s each on 16 vCPUs (AMD EPYC, Intel Xeon).", "r²SCAN relaxation of the stack in our DFT code, 10 runs (392 atoms): 277 to 527 s each on 16 vCPUs (AMD EPYC, Intel Xeon).", "melt, quench and vibrations of the glass with PET-MAD, on its energy's gradient, 6 runs (120 atoms): 4,502 to 6,477 s each on 4 vCPUs (AMD EPYC).", "r²SCAN relaxation of the glass in our DFT code, 6 runs (120 atoms): 83 to 500 s each on 16 vCPUs (AMD EPYC, Intel Xeon).", "levels of the glass in our DFT code, once with HSE06 and twice with dielectric-dependent PBE0, 6 runs (120 atoms): 126 to 377 s each on 16 vCPUs (AMD EPYC, Intel Xeon)."]}